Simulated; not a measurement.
{"formula": "Ni2RhSe6", "space_group": "C2/m", "property": "Bader charges", "method": {"name": "r²SCAN+rVV10, with Bader's analysis of the density", "program": "our DFT code", "known_error": "In our tests on over 100 crystals, our DFT code's and VASP's mean charges of an element differed by 0.01 e in the median, and by about 0.3 e at most, in perchlorates, where our DFT code's match a calculation with all the electrons."}, "notes": ["A Bader charge is not an oxidation state: in a salt it's usually smaller, and in an alloy it also counts how the atoms share the space.", "Our own script averages the atoms' charges, and gives any maximum of the density on a bond between two like atoms of a non-metal or metalloid to those atoms.", "Electrons between the atoms, as in an electride, count as an atom's unless the density has a maximum there."], "structure": {"cell": {"a": 11.784, "b": 3.591, "c": 7.928, "beta": 96.35}, "sites": [["Ni", "4i", 0.3302, 0, 0.6658], ["Rh", "2a", 0, 0, 0], ["Se", "4i", 0.1424, 0, 0.5222], ["Se", "4i", 0.1971, 0, 0.1426], ["Se", "4i", 0.4758, 0, 0.206]], "relaxed_in": "r²SCAN+rVV10", "starting_structure": "a calculated one from the Alexandria database"}, "values": {"mean_charges_e": {"Ni": 0.48, "Rh": 0.31, "Se": -0.21}, "mean_basin_volumes_Å3": {"Ni": 10.5, "Rh": 15.2, "Se": 21.7}}, "ground_state": {"method": "r²SCAN+rVV10", "program": "our DFT code", "energy_above_hull_meV_per_atom": 16, "magnetic_order": "none"}, "run_times": {"this_property": ["Our DFT code, r²SCAN+rVV10 single point with Bader charges (9 atoms, 600 k-points): 17 s on 16 vCPUs (AMD EPYC)."]}}